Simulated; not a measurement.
{"formula": "MgGe(SO4)3", "space_group": "R3c", "property": "refractive index and optical absorption", "method": {"name": "r²SCAN by independent particles, moved to HSE06's gap, without excitons, local fields, phonons or spin–orbit coupling", "program": "dft", "known_error": "In our tests on 54 crystals with direct gaps over 1.2 eV, it missed the refractive index measured below the gap by 3% on average, while Abbe numbers were about a quarter too high, and absorption near the edge was often only half the measured."}, "notes": ["The remaining notes are on the crystal's structure and ground state.", "The gap in r²SCAN is typically 20 to 30% too narrow, by our tests."], "caution": "The crystal's structure or ground state is in some doubt; see the notes after the results.", "values": {"refractive_index_at_long_wavelengths": 1.59, "electronic_permittivity": 2.53, "refractive_index_at_589_nm": 1.6, "refractive_index_at_589_nm_by_polarisation": {"across c": 1.6, "along c": 1.61}, "birefringence_at_long_wavelengths": 0.001, "birefringence_at_589_nm": 0.002, "abbe_number": 69, "onset_of_direct_absorption_at_1_per_μm_eV": 5.48, "onset_above_band_gap_eV": 0.62, "onset_of_direct_absorption_at_10_per_μm_eV": 7.2, "direct_absorption_at_589_nm_per_μm": 0, "efficiency_of_an_ideal_solar_cell_0.5_μm_thick_by_direct_absorption_percent": 0.0}, "structure": {"cell": {"a": 8.139, "c": 22.682}, "sites": [["Mg", "6a", 0, 0, 0.0018], ["Ge", "6a", 0, 0, 0.2024], ["S", "18b", 0.0625, 0.3688, 0.2724], ["O", "18b", 0.0537, 0.2137, 0.5592], ["O", "18b", 0.0902, 0.207, 0.2543], ["O", "18b", 0.1009, 0.463, 0.6242], ["O", "18b", 0.1988, 0.4431, 0.3247]], "relaxed_in": "r²SCAN", "starting_structure": "a calculated one from the Materials Project"}, "ground_state": {"method": "r²SCAN", "program": "dft", "energy_above_hull_meV_per_atom": 3, "magnetic_order": "none"}, "notes_on_the_results": {"notes": ["Every transition is moved up by 1.23 eV, which makes the least direct gap 4.86 eV, as in HSE06. That is also its band gap.", "The transition across r²SCAN's least direct gap, at Γ, is weak: its Kane energy 2|p|²/m is 0.07 eV, as a mean over polarisations (0.10 across c and 0.00 along c). That is summed over the 2 transitions within about 0.03 eV of the lowest. The first transition at that point whose mean Kane energy is 1 eV or more lies 1.94 eV higher.", "Direct absorption that is under 1 per μm, but can still matter in a thick piece, begins at the least direct gap of 4.86 eV.", "Some polarisation reaches 1 per μm at 5.44 eV, and at 5.66 eV all of them do, a spread of 0.22 eV. By axis, it is first reached at 5.66 eV across c and 5.44 eV along c.", "Up to 12 eV, the mean ε₂, smoothed, has a peak of 0.52 at 8.3 eV.", "The onsets share the error of HSE06's gap. In our tests on crystals other than halides to which it gave 4 to 6 eV, HSE06 missed 14 measured band gaps by 0.4 eV on average, nearly always too narrow, and 28 edges of absorption by as much, either way.", "The remaining notes are on the crystal's structure and ground state.", "The crystal's relaxation moved far from the starting structure."]}, "run_times": {"this_property": ["HSE06 single point with band energies (34 atoms, 16 k-points, bands at 2 k-points): 45 s on 16 vCPUs (AMD EPYC).", "r²SCAN single point with independent-particle optics, 2 runs (34 atoms, 50 k-points): 41 s (1 k-point for the optics, 57 empty bands) and 11 min (96 empty bands) on 4 vCPUs (AMD EPYC).", "Together these used 58 vCPU-minutes."]}}